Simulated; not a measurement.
{"formula": "C8H11ClCuN2O3S", "space_group": "P-1", "property": "magnetic ground state among collinear orders", "method": {"name": "r²SCAN+rVV10", "program": "dft", "known_error": "On insulators without a U in our tests, it told rightly whether a magnet has a net moment or is an antiferromagnet in 124 of 135, missed measured ordered moments by 0.4 μB on average, and gave an order to 9 of 22 that really have none. Its competing phases and elements may have used any of our builds. Put on one zero, their energies agreed within 0.13 meV per atom in nine of ten, but about one magnetic run in fifty ended in another state."}, "notes": ["The moments are spins alone, and a site's is that within a sphere whose radius is about 0.4 of its atom's shortest bond.", "A label such as N1 counts that element's sites, in the structure's order.", "r²SCAN binds monovalent Cu in oxides too weakly against divalent Cu and the metal, by about 0.1 eV for each Cu atom in our test against measurement. So it makes Cu₂O unstable against CuO and Cu, though the real one is stable. r²SCAN binds monovalent Cu in halides too weakly against divalent Cu and the metal, by 0.3 to 0.5 eV for each Cu atom in our tests against measurement. So it makes the real CuCl, CuBr and CuI unstable, and halides with less Cu too stable.", "Without a U, the gap in r²SCAN+rVV10 of a compound with moments on an open d shell can be several times too narrow."], "caution": "Some of these results are doubtful; see the notes after them.", "structure": {"cell": {"a": 8.115, "b": 8.168, "c": 9.021, "alpha": 105.26, "beta": 97.87, "gamma": 112.21}, "sites": [["N", "2i", 0.1263, 0.2183, 0.315], ["N", "2i", 0.1359, 0.6857, 0.7705], ["H", "2i", 0.006, 0.2479, 0.6594], ["H", "2i", 0.0418, 0.5474, 0.7311], ["H", "2i", 0.1811, 0.6693, 0.5402], ["H", "2i", 0.1866, 0.4648, 0.9259], ["H", "2i", 0.2619, 0.8972, 0.6799], ["H", "2i", 0.3034, 0.2305, 0.7373], ["H", "2i", 0.3504, 0.182, 0.2607], ["H", "2i", 0.3738, 0.641, 0.7616], ["H", "2i", 0.41, 0.8543, 0.9037], ["H", "2i", 0.4281, 0.5988, 0.012], ["H", "2i", 0.4809, 0.1962, 0.5342], ["Cu", "2i", 0.0105, 0.2079, 0.102], ["C", "2i", 0.0295, 0.2363, 0.4231], ["C", "2i", 0.0898, 0.2405, 0.5762], ["C", "2i", 0.1477, 0.7557, 0.636], ["C", "2i", 0.2552, 0.2288, 0.6185], ["C", "2i", 0.2836, 0.2032, 0.3548], ["C", "2i", 0.299, 0.6067, 0.9724], ["C", "2i", 0.3161, 0.7048, 0.8506], ["C", "2i", 0.3534, 0.2092, 0.506], ["O", "2i", 0.0932, 0.7579, 0.0933], ["O", "2i", 0.2195, 0.6093, 0.2441], ["O", "2i", 0.4249, 0.9078, 0.2237], ["S", "2i", 0.2608, 0.7311, 0.1478], ["Cl", "2i", 0.2211, 0.1465, 0.9816]], "relaxed_in": "r²SCAN+rVV10", "starting_structure": "a measured one from the Crystallography Open Database"}, "values": {"magnetic_order": "ferromagnetic", "kind_of_order_is_decided_in_this_method": false, "net_moment_μB_per_formula_unit": 1.0, "magnetisation_T": 0.045, "site_moments_μB": {"N1": 0.06, "N2": 0.04, "Cu": 0.64, "O1": 0.04, "Cl": 0.06}, "list_of_orders": [{"order": "spins opposed in none of the Cu–Cu pairs at 3.34 Å, none at 5.60 Å, none at 7.40 Å and all at 7.57 Å", "energy_meV_per_magnetic_atom": -0.1}, {"order": "spins opposed in none of the Cu–Cu pairs at 3.34 Å, none at 5.60 Å, all at 7.40 Å and all at 7.57 Å", "energy_meV_per_magnetic_atom": -0.1}, {"order": "spins opposed in none of the Cu–Cu pairs at 3.34 Å, all at 5.60 Å, all at 7.40 Å and none at 7.57 Å", "energy_meV_per_magnetic_atom": 0.0}, {"order": "spins opposed in none of the Cu–Cu pairs at 3.34 Å, all at 5.60 Å, none at 7.40 Å and none at 7.57 Å", "energy_meV_per_magnetic_atom": 0.0}, {"order": "parallel spins", "energy_meV_per_magnetic_atom": 0}, {"order": "spins opposed in all of the Cu–Cu pairs at 3.34 Å, none at 5.60 Å, all at 7.40 Å and all at 7.57 Å", "energy_meV_per_magnetic_atom": 0.4}]}, "ground_state": {"method": "r²SCAN+rVV10", "program": "dft", "energy_above_hull_meV_per_atom": 224}, "notes_on_the_results": {"notes": ["By their coarse meshes of k-points, the list's energies can be several meV off.", "The lowest orders that were compared lie within 1 meV per magnetic atom of each other, so in this method the crystal would order only below about 10 K, if at all, unless other pairs of spins couple more strongly.", "Its volume ends 5% smaller than in the measured structure from which it began. The calculation leaves out thermal and zero-point expansion.", "The magnetic order is undecided, since the lowest states are too close to rank with confidence. One of them has opposed spins and no net moment, and the values are for another.", "No state is clearly lower than this one, of those found from 17 collinear starts. The list's distances and energies, per Cu, are from rougher runs with fewer k-points, on the structure relaxed from parallel spins. With the full k-points, and relaxed only where that promised a gain, the best other state lies 0.1 meV per Cu lower. That is so slight that parallel spins are shown by convention. In the rougher runs, an opposed order at +0.4 meV per Cu has a gap in r²SCAN+rVV10 that is 0.13 eV wider than parallel spins'. The list leaves out further states, from 0.0 up."]}}